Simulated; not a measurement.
{"formula": "CsTlBeF4", "space_group": "P2_1/m", "property": "relaxed structure and formation energy", "method": {"name": "r²SCAN", "program": "our DFT code", "known_error": "On oxides and halides in our tests, it missed measured formation enthalpies by 0.07 eV per atom and volumes by 1% on average. Its competing phases and elements may have used any of our builds. Put on one zero, their energies agreed within 0.13 meV per atom in nine of ten, but about one magnetic run in fifty ended in another state."}, "notes": ["A learned potential took the relaxation's first steps, and DFT finished it. No distortion of lower symmetry was looked for, except any that an order of spins or orbitals brings, so the crystal may be unstable against one.", "The values with spin–orbit coupling rest on a further run, with no atom moved. All the others leave it out. In our tests on six compounds, our DFT code and VASP differed by 0.01 eV per atom on average in the coupling's effect on the formation energy.", "The hull is built from a list of measured and predicted phases of these elements, in the same method. Most of those were relaxed by a learned potential and then loosely by DFT, which in a few left the potential's cell as it was.", "Without spin–orbit coupling, which lowers free atoms of Tl, Pb, Bi and Po, the cohesive energy is too high.", "A label such as F1 counts that element's sites, in the structure's order.", "The formation energy is relative to bcc Cs, hcp Tl, hcp Be and F₂ molecules.", "Our list of phases has no other structure of this formula, so none was compared.", "Without spin–orbit coupling, the gap in r²SCAN of a halide of Tl or Pb is typically about 10% too narrow.", "With spin–orbit coupling a gap in r²SCAN is usually too narrow, so it needn't be nearer the real one than the gap without."], "structure": {"cell": {"a": 5.545, "b": 5.929, "c": 8.013, "beta": 104.33}, "sites": [["Cs", "2e", 0.2167, 0.25, 0.1145], ["Tl", "2e", 0.817, 0.25, 0.5029], ["Be", "2e", 0.3919, 0.25, 0.7244], ["F", "2e", 0.347, 0.25, 0.5209], ["F", "2e", 0.6758, 0.25, 0.8066], ["F", "4f", 0.2689, 0.0353, 0.7767]], "relaxed_in": "r²SCAN", "before_relaxation": {"source": "a calculated one from the Alexandria database", "space_group": "P2_1/m", "cell": {"a": 5.819, "b": 6.165, "c": 8.149, "beta": 108.27}, "sites": [["Cs", "2e", 0.2422, 0.25, 0.0957], ["Tl", "2e", 0.826, 0.25, 0.5083], ["Be", "2e", 0.4168, 0.25, 0.7128], ["F", "2e", 0.3595, 0.25, 0.5091], ["F", "2e", 0.6989, 0.25, 0.8046], ["F", "4f", 0.3017, 0.0421, 0.7666]]}}, "values": {"formation_energy_eV_per_atom": -2.961, "energy_above_hull_meV_per_atom": 15, "cohesive_energy_eV_per_atom": 4.4, "band_gap_eV": 4.6, "gap_is_direct": true, "least_direct_gap_eV": 4.6, "density_g_per_cm3": 5.49, "volume_Å3_per_atom": 18.23, "magnetic_order": "none", "formation_energy_with_spin_orbit_eV_per_atom": -2.933, "band_gap_with_spin_orbit_eV": 4.33, "least_direct_gap_with_spin_orbit_eV": 4.33, "dimensions_of_bonding": 3, "is_polar": false, "nearest_neighbours_Å": {"Be–F": 1.55, "Tl–F": 2.65, "Cs–F": 3.06}, "neighbours": {"Cs": "10 F at 3.06 to 3.47 Å [1 more F at 3.96 Å]", "Tl": "9 F at 2.65 to 3.16 Å", "Be": "4 F (3 at 1.55 and 1 at 1.59 Å) [BeF₄ tetrahedron]", "F1": "1 Be at 1.59 Å, 4 Tl (1 at 2.65, 1 at 2.91 and 2 at 3.09 Å) and 1 Cs at 3.16 Å", "F2": "1 Be at 1.55 Å, 1 Tl at 2.73 Å and 3 Cs (2 at 3.06 and 1 at 3.38 Å)", "F3": "1 Be at 1.55 Å, 2 Tl at 2.75 and 3.16 Å and 3 Cs (1 at 3.07, 1 at 3.24 and 1 at 3.47 Å)"}, "shortest_distances_of_other_pairs_Å": {"Tl–Be": 3.24, "Cs–Be": 3.5, "Tl–Tl": 3.6, "Cs–Tl": 3.95, "Cs–Cs": 3.97}, "lowest_mixture_of_other_formulas": [{"formula": "Cs2BeF4", "space_group": "Pnma", "share_of_atoms": 0.5, "formation_energy_eV_per_atom": -3.312, "structure_is_from": "the Materials Project"}, {"formula": "Tl2BeF4", "space_group": "Pnma", "share_of_atoms": 0.5, "formation_energy_eV_per_atom": -2.64, "structure_is_from": "the Materials Project"}], "energy_above_that_mixture_meV_per_atom": 15}, "notes_on_the_results": {"notes": ["Through its 9 F, Tl shares faces with 2 Tl and 1 Be, edges with 2 Tl and 3 Be, and corners with 4 Tl. Through its 4 F, Be shares a face with 1 Tl, and edges with 3 Tl. That count leaves out Cs.", "No moments survive from a start with parallel spins.", "The band gap is direct, at a point near k = (0.5, 0.33, −0.01). Here k is in the reciprocal axes of the conventional cell."]}, "run_times": {"relaxation_and_ground_state": ["The learned potential PET-MAD, first guess at the structure, which DFT may not use (14 atoms): 11 s on 4 vCPUs (AMD EPYC).", "Our DFT code, r²SCAN single point, 3 runs (14 atoms): from 13 s (24 k-points) to 32 s (160 k-points) on 4 vCPUs (Intel Xeon), summing to 71 s.", "Our DFT code, r²SCAN relaxation (14 atoms, 36 k-points, 8 steps): 24 s on 16 vCPUs (Intel Xeon).", "Our DFT code, r²SCAN single point with band energies (14 atoms, 40 k-points, bands at 100 k-points): 10 s on 16 vCPUs (Intel Xeon).", "Our DFT code, r²SCAN single point with band energies, 2 runs (14 atoms, 40 k-points): 20 s (bands at 34 k-points) and 30 s (bands at 45 k-points) on 4 vCPUs (Intel Xeon).", "Our DFT code, r²SCAN+SOC single point with band energies, 2 runs (14 atoms, 24 k-points): 11 s (bands at 15 k-points) and 11 s (with a search for the band edges over many further k-points) on 16 vCPUs (Intel Xeon).", "Together these used 24 vCPU-minutes."]}}